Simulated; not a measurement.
{"formula": "Ni2PtSn6", "space_group": "P-31m", "property": "optical response and colour of a metal", "method": {"name": "r²SCAN", "program": "dft", "known_error": "In our tests on 21 metals, its reflectance near 633 nm missed the measured one by 4 percentage points in the median, but by 19 to 28 in copper, TiN and AuAl₂, and in an earlier test by 38 in VN."}, "notes": ["The spectrum is that of independent particles, without local fields or spin–orbit coupling. The free electrons' damping isn't calculated, but taken as 0.1 eV. The transitions between bands are smeared by 0.1 eV, and their lifetimes, which would smooth peaks and dips, are left out.", "A reflectance is a flat surface's at normal incidence, and the colour is that of its mirror reflection in daylight. They and ε are means over polarisations. The film is free-standing and has that mean ε, and the sunlight is AM1.5G. The sphere is far smaller than the wavelength, and a value for a range is a mean over photon energy.", "The lowest plasmon is taken as the first energy at which ε₁ rises through zero with an ε₂ under 2, or under 5 if that zero is sharp. The strongest peak of energy loss can lie far higher. Over 8 eV ε₁ often grazes zero, so the plasmon can be many eV wide, and another zero could have counted. Its energy hasn't been tested against measurement.", "The remaining notes are on the crystal's structure and ground state.", "r²SCAN puts grey tin, the reference for Sn, about 0.1 eV per atom too far below white tin, the metal (against the real difference in Mehl et al., arXiv:2010.07168). So a metal's formation energy can be about 0.1 eV too high for each Sn atom, as our fit to measured intermetallics also finds, with a wide scatter. That changes its energy above the hull only where elemental Sn is a competing phase."], "values": {"unscreened_plasma_energy_of_free_electrons_eV": 5.12, "least_unscreened_plasma_energy_over_polarisations_eV": 4.4, "polarisation_of_plasmon_and_onset": "across c", "lowest_plasmon_eV": 14.6, "interband_onset_eV": null, "reflectance_percent": {"450 nm": 65, "550 nm": 65, "633 nm": 64, "650 nm": 65}, "permittivity_at_633_nm": {"ε1": -7.6, "ε2": 24}, "interband_ε2": {"0.5 eV": 110, "0.75 eV": 73, "1 eV": 48, "1.25 eV": 35, "1.5 eV": 28, "2 eV": 24, "3 eV": 15, "5 eV": 5.5}, "plasmonic_quality_−ε1/ε2_at_633_nm": 0.32, "colour_CIELAB": {"L*": 84, "a*": -1, "b*": -1, "C*": 1}, "sunlight_absorbed_by_an_opaque_piece_percent": 30, "daylight_through_a_10_nm_film_percent": 17, "width_of_hyperbolic_range_eV": 0.0, "absorption_of_a_small_sphere_in_water_um2_per_um3": {"400 to 700 nm": 12, "700 to 1350 nm": 3.5}, "mean_interband_ε2_from_800_to_2500_nm": 54}, "structure": {"cell": {"a": 6.409, "c": 5.663}, "sites": [["Ni", "2c", "1/3", "2/3", 0], ["Pt", "1b", 0, 0, 0.5], ["Sn", "6k", 0.367, 0, 0.2697]], "relaxed_in": "r²SCAN", "starting_structure": "a calculated one from the Alexandria database"}, "ground_state": {"method": "r²SCAN", "program": "dft", "energy_above_hull_meV_per_atom": 121, "magnetic_order": "none"}, "notes_on_the_results": {"notes": ["The free electrons' plasma energy is 5.12 eV (5.4 across c and 4.4 along c). The plasmon is given for light polarised across c, where the crystal conducts best. With the transitions between bands, the lowest plasmon lies at 14.60 eV, where that polarisation's ε₁ rises through zero and ε₂, with the free electrons' part, is 0.61.", "For light polarised across c, the ε₂ of the transitions between bands is already over 1 at 0.3 eV, the lowest energy that is looked at, so no onset is given. A clear window, in which it stays under 1 just above the plasmon, is looked for only where the plasmon lies under 5 eV.", "At 633 nm, depending on the polarisation, it reflects 66% across c and 60% along c, a contrast of 7 points by the unrounded values.", "The absorption of a small sphere of it in water has no strong, clear peak between 0.5 and 5 eV, but rises to 95 μm² per μm³ by 5 eV. The sphere's plasmon needs ε₁ near −3.5 and a small ε₂.", "From 1.03 eV to 1.29 eV, ε₁ is negative for one polarisation and positive for another. But to count as hyperbolic it has to be larger in size than ε₂ in both, and no such range is 0.05 eV wide. Within that stretch it comes nearest at 1.16 eV, where ε is −39 + 41i across c and 3.4 + 39i along c."]}, "run_times": {"this_property": ["r²SCAN single point with independent-particle optics (9 atoms, 324 k-points, 143 bands, k·p interpolation between the k-points): 56 s on 4 vCPUs (AMD EPYC)."]}}